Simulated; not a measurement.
{"formula": "Sr6Nb2O11", "space_group": "P1", "property": "refractive index and optical absorption", "method": {"name": "r²SCAN by independent particles, moved to HSE06's gap, without excitons, local fields, phonons or spin–orbit coupling", "program": "dft", "known_error": "In our tests on 54 crystals with direct gaps over 1.2 eV, it missed the refractive index measured below the gap by 3% on average, while Abbe numbers were about a quarter too high, and absorption near the edge was often only half the measured."}, "notes": ["The onsets share the error of HSE06's gap. In our tests on 35 oxides of early transition metals to which it gave over 4 eV, HSE06's gap was always wider than the measured one, mostly an edge of absorption, by 1.0 eV on average.", "The remaining notes are on the crystal's structure and ground state.", "In a wide-gap oxide of Ti, V, Nb, Ta, Mo or W, the gap in r²SCAN is typically 0 to 15% below the measured edge of absorption, by our tests."], "structure": {"cell": {"a": 5.952, "b": 5.962, "c": 19.284, "alpha": 81.7, "beta": 82.42, "gamma": 60.09}, "sites": [["Sr", "1a", 0, 0, 0], ["Sr", "1a", 0.0257, 0.081, 0.8166], ["Sr", "1a", 0.177, 0.2625, 0.402], ["Sr", "1a", 0.2273, 0.3586, 0.2186], ["Sr", "1a", 0.3091, 0.3161, 0.0301], ["Sr", "1a", 0.3882, 0.4441, 0.689], ["Sr", "1a", 0.4734, 0.5877, 0.5004], ["Sr", "1a", 0.5252, 0.6342, 0.3178], ["Sr", "1a", 0.6641, 0.7178, 0.9011], ["Sr", "1a", 0.6924, 0.7954, 0.7183], ["Sr", "1a", 0.8271, 0.8905, 0.5292], ["Sr", "1a", 0.8774, 0.0428, 0.1888], ["Nb", "1a", 0.0281, 0.2454, 0.6093], ["Nb", "1a", 0.342, 0.3997, 0.8596], ["Nb", "1a", 0.6742, 0.6796, 0.1093], ["Nb", "1a", 0.8483, 0.9568, 0.359], ["O", "1a", 0.0065, 0.6797, 0.1093], ["O", "1a", 0.0528, 0.5182, 0.7954], ["O", "1a", 0.0836, 0.0691, 0.2964], ["O", "1a", 0.0968, 0.6719, 0.9236], ["O", "1a", 0.1479, 0.7031, 0.4167], ["O", "1a", 0.1601, 0.0632, 0.529], ["O", "1a", 0.1831, 0.4761, 0.5817], ["O", "1a", 0.2153, 0.1081, 0.6901], ["O", "1a", 0.2337, 0.1548, 0.9126], ["O", "1a", 0.4443, 0.6453, 0.802], ["O", "1a", 0.4863, 0.8041, 0.0288], ["O", "1a", 0.5194, 0.0392, 0.1369], ["O", "1a", 0.5411, 0.5553, 0.1898], ["O", "1a", 0.5443, 0.2005, 0.3047], ["O", "1a", 0.5903, 0.1199, 0.7984], ["O", "1a", 0.6244, 0.8425, 0.422], ["O", "1a", 0.6283, 0.2911, 0.9244], ["O", "1a", 0.6967, 0.5777, 0.6097], ["O", "1a", 0.7522, 0.2404, 0.4214], ["O", "1a", 0.7976, 0.0904, 0.6361], ["O", "1a", 0.9023, 0.32, 0.0817], ["O", "1a", 0.9294, 0.6883, 0.2941]], "relaxed_in": "r²SCAN", "starting_structure": "a calculated one from the Alexandria database"}, "values": {"refractive_index_at_long_wavelengths": 1.93, "electronic_permittivity": 3.72, "refractive_index_at_589_nm": 1.97, "refractive_index_at_589_nm_by_polarisation": {"at 42° from a": 1.96, "at 14° from b": 1.97, "nearly perpendicular to the ab plane": 1.98}, "birefringence_at_long_wavelengths": 0.019, "birefringence_at_589_nm": 0.02, "abbe_number": 34, "onset_of_direct_absorption_at_1_per_μm_eV": 5.27, "onset_above_band_gap_eV": 0.22, "onset_of_direct_absorption_at_10_per_μm_eV": 5.52, "direct_absorption_at_589_nm_per_μm": 0, "efficiency_of_an_ideal_solar_cell_0.5_μm_thick_by_direct_absorption_percent": 0.0}, "ground_state": {"method": "r²SCAN", "program": "dft", "energy_above_hull_meV_per_atom": 0, "magnetic_order": "none"}, "notes_on_the_results": {"notes": ["Every transition is moved up by 1.02 eV, which makes the least direct gap 5.11 eV, as in HSE06. The band gap in HSE06 is 5.05 eV, and without phonons nothing is absorbed between the two.", "The transition across r²SCAN's least direct gap, at Γ, is forbidden or nearly so: its Kane energy 2|p|²/m is under 0.01 eV. The first transition at that point whose mean Kane energy is 1 eV or more lies 0.70 eV higher.", "Some polarisation reaches 1 per μm at 5.25 eV, and at 5.35 eV all of them do, a spread of 0.10 eV. The first polarisation lies at 17° from b and the last at 27° from c, 69° apart.", "Up to 12 eV, the mean ε₂, smoothed, has peaks of 5.2 at 6.5 eV and 4.7 at 9.1 eV."]}, "run_times": {"this_property": ["HSE06 single point with band energies (38 atoms, 16 k-points, bands at 4 k-points): 71 s on 32 vCPUs (AMD EPYC).", "r²SCAN single point with independent-particle optics, 2 runs (38 atoms, 40 k-points): 63 s (1 k-point for the optics, 148 empty bands) and 23 min (201 empty bands) on 16 vCPUs (AMD EPYC).", "Together these used 7.1 vCPU-hours."]}}